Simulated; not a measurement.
{"formula": "C6H5Cu2N5", "space_group": "P2_1/c", "property": "point defect", "of": {"defect": "P on N's site", "site": ["N", "4e", 0.3568, 0.6671, 0.8827]}, "method": {"name": "HSE06 supercell at one k-point, with the atoms held where r²SCAN+rVV10 left them after a search in PBEsol, and corrected for its size", "program": "VASP 6.6.1, with our DFT code for the band gap and the permittivities, and pydefect 0.10.1 for the correction"}, "notes": ["VASP then ran HSE06 on one of the defect's structures and on the perfect cell, with the atoms held. Those are the states that were stable in r²SCAN or might become so, and the hybrid hasn't tested any other charge. The valence-band top is the perfect cell's highest level, moved by r²SCAN's step from its k-point to the true top, and the gap of 3.0 eV is HSE06's by our DFT code.", "An electron that might trap itself beside it wasn't sought. Only the nearest neighbours are listed, so longer bonds may be left out.", "The remaining notes are on the crystal's structure and ground state.", "The gap in r²SCAN+rVV10 is typically 20 to 30% too narrow, by our tests."], "caution": "Some of these results are doubtful; see the notes after them.", "values": {"host_band_gap_eV": 3.0, "stable_charges": [0], "transition_levels": []}, "structure": {"cell": {"a": 7.113, "b": 14.735, "c": 7.484, "beta": 92.36}, "sites": [["Cu", "4e", 0.0194, 0.0655, 0.0911], ["Cu", "4e", 0.4738, 0.0586, 0.6077], ["C", "4e", 0.0729, 0.7432, 0.9536], ["C", "4e", 0.1616, 0.0416, 0.8727], ["C", "4e", 0.1812, 0.6637, 0.935], ["C", "4e", 0.3242, 0.6731, 0.3616], ["C", "4e", 0.3388, 0.0466, 0.372], ["C", "4e", 0.4298, 0.7493, 0.8457], ["N", "4e", 0.1051, 0.239, 0.4923], ["N", "4e", 0.1456, 0.6749, 0.4137], ["N", "4e", 0.2089, 0.068, 0.2793], ["N", "4e", 0.2876, 0.0591, 0.7822], ["N", "4e", 0.3568, 0.6671, 0.8827], ["H", "4e", 0.1224, 0.5977, 0.9645], ["H", "4e", 0.1507, 0.1802, 0.4384], ["H", "4e", 0.1654, 0.2025, 0.9527], ["H", "4e", 0.382, 0.607, 0.3317], ["H", "4e", 0.4262, 0.2484, 0.1958]], "relaxed_in": "r²SCAN+rVV10", "starting_structure": "a measured one from the Crystallography Open Database"}, "ground_state": {"method": "r²SCAN+rVV10", "program": "our DFT code", "energy_above_hull_meV_per_atom": 219, "magnetic_order": "none"}, "notes_on_the_results": {"notes": ["Charges from +2 to −2 were calculated, in a supercell of 144 atoms whose images lie 10.1 Å apart. There, at one mean-value k-point, away from Γ, VASP relaxed 17 defect structures with PBEsol, and then, with r²SCAN+rVV10, the best at each charge that the defect held. A relaxation stops, often at its first step in the second functional, once it is predicted to gain under 4 meV more in the first or 8 meV in the second, and that gain is counted. One that runs out of steps may have up to 50 meV left. The size correction (after Kumagai and Oba) uses a static permittivity of 3.9 to 5.3 by axis. Of three sites it is on the one that is lowest at a charge of 0, by 1.35 and 1.35 eV in PBEsol. Its other charges were started only there, and on another site its levels may differ. Of the five sites that N has, only three were calculated.", "The defect is neutral at every Fermi level, with no level found in the gap. No positive state was found to be stable in the gap. No negative state was found to be stable in the gap.", "Counting from the valence-band top, the study from r²SCAN+rVV10's energies, in the same gap, has no level in the gap.", "At a charge of 0, it has 2 C at 1.70 Å, where N had 2 C at 1.32 to 1.35 Å.", "HSE06 often makes so wide a gap too narrow, by a few tenths of an eV or, in the widest, by over 2 eV, so levels may lie further from one edge or both than is given, and one just inside the true gap may be missed.", "The remaining notes are on the crystal's structure and ground state.", "Its volume ends 7% smaller and its cell's c ends 7% shorter than in the measured structure from which it began."], "on_the_method": {"known_error": "This sort of defect wasn't checked systematically, but donors' levels deeper than 0.1 eV were 0.3 eV from measured ones on average, and anion vacancies' 0.5 eV."}}, "run_times": {"this_property": ["Our DFT code, r²SCAN single point, 2 runs (72 atoms): 12 s (12 k-points) and 21 s (48 k-points) on 16 vCPUs (AMD EPYC).", "Our DFT code, r²SCAN single point with band energies, 4 runs (72 atoms): from 20 s (12 k-points, bands at 29 k-points) to 31 s (12 k-points, bands at 40 k-points) on 16 vCPUs, summing to 1.8 min.", "Our DFT code, HSE06 single point with band energies (72 atoms, 12 k-points, bands at 2 k-points): 4.9 min on 32 vCPUs (Intel Xeon).", "Our DFT code, r²SCAN DFPT Γ-point phonons, permittivity and Born charges with their ground state (72 atoms, 24 k-points, further k-points of its own for the field's response): 14 min on 16 vCPUs (Intel Xeon).", "pydefect, finite-size charge corrections, 12 runs: 2 to 3 s each on 4 vCPUs, summing to 30 s.", "Its runs, timed or not, include those on the perfect crystal, and the semilocal search for the defect's structures."]}}